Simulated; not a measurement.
{"formula": "TlY(CO3)2", "space_group": "C2/c", "property": "refractive index and optical absorption", "method": {"name": "r²SCAN with spin–orbit coupling, by independent particles, with the shift that would give HSE06's gap without the coupling, and without excitons, local fields or phonons", "program": "dft", "known_error": "In our tests it missed 15 measured gaps of compounds of Tl, Pb or Bi by 0.4 eV on average, mostly too low, and eight refractive indices were 4% too high."}, "notes": ["Each transition is smeared by 0.1 eV, which limits how well an onset is placed.", "Local fields, which are strong in a molecule or a molecular ion, would lower the index most along its bonds, and can halve the birefringence, though they hardly changed a carbonate's.", "The remaining notes are on the crystal's structure and ground state.", "The gap in r²SCAN is typically 20 to 30% too narrow, by our tests.", "With spin–orbit coupling a gap in r²SCAN is usually too narrow, so it needn't be nearer the real one than the gap without."], "values": {"refractive_index_at_long_wavelengths": 1.81, "electronic_permittivity": 3.26, "refractive_index_at_589_nm": 1.83, "refractive_index_at_589_nm_by_polarisation": {"at 20° from c": 1.76, "along b": 1.85, "at 41° from a": 1.9}, "birefringence_at_long_wavelengths": 0.132, "birefringence_at_589_nm": 0.14, "abbe_number": 40, "onset_of_direct_absorption_at_1_per_μm_eV": 5.67, "onset_above_band_gap_eV": 0.22, "onset_of_direct_absorption_at_10_per_μm_eV": 5.86, "direct_absorption_at_589_nm_per_μm": 0, "efficiency_of_an_ideal_solar_cell_0.5_μm_thick_by_direct_absorption_percent": 0.0}, "structure": {"cell": {"a": 8.8, "b": 9.305, "c": 7.059, "beta": 111.1}, "sites": [["Tl", "4e", 0, 0.1053, 0.25], ["Y", "4e", 0, 0.5973, 0.25], ["C", "8f", 0.2254, 0.3757, 0.2478], ["O", "8f", 0.0828, 0.3795, 0.1019], ["O", "8f", 0.1719, 0.2218, 0.7404], ["O", "8f", 0.2469, 0.023, 0.6201]], "relaxed_in": "r²SCAN", "starting_structure": "a calculated one from the Alexandria database"}, "ground_state": {"method": "r²SCAN", "program": "dft", "energy_above_hull_meV_per_atom": 0, "magnetic_order": "none"}, "notes_on_the_results": {"notes": ["Every transition is moved up by 1.05 eV, which without the coupling would make the least direct gap 5.93 eV, as in HSE06. The coupling narrows r²SCAN's least direct gap by 0.28 eV, to 4.59 eV, which the shift makes 5.65 eV. It narrows r²SCAN's band gap by 0.26 eV, and the same change turns the 5.71 eV in HSE06 into 5.45 eV.", "Some polarisation reaches 1 per μm at 5.65 eV, and at 5.78 eV all of them do, a spread of 0.13 eV. The first polarisation lies at 41° from a and the last at 23° from c, 87° apart.", "Up to 13 eV, the mean ε₂, smoothed by 0.1 eV, has peaks of 2.3 at 6.6 eV, 5.5 at 7.9 eV, 5.5 at 8.9 eV and 1.7 at 12.0 eV.", "Without the coupling, by the same functional and shift, absorption would reach 1 per μm at 6.04 eV, which is 0.33 eV above its band gap of 5.71 eV; the spread between polarisations would be 0.20 eV; the index at 589 nm would be 1.82; the Abbe number would be 42.3; a film's efficiency would be 0.0%."]}, "run_times": {"this_property": ["r²SCAN single point (20 atoms, 45 k-points): 12 s on 4 vCPUs (Intel Xeon).", "r²SCAN single point (20 atoms, 144 k-points): 8 s on 16 vCPUs (AMD EPYC).", "HSE06 single point with band energies (20 atoms, 18 k-points, bands at 7 k-points): 13 s on 16 vCPUs (AMD EPYC).", "r²SCAN+SOC single point with band energies (20 atoms, 45 k-points, with a search for the band edges over many further k-points): 19 s on 16 vCPUs (AMD EPYC).", "r²SCAN+SOC single point with independent-particle optics (20 atoms, 45 k-points, 1,215-point k-mesh for the optics, 274 bands): 8.5 min on 16 vCPUs (AMD EPYC).", "r²SCAN single point with independent-particle optics (20 atoms, 45 k-points, 1,215-point k-mesh for the optics, 137 bands): 53 s on 16 vCPUs (AMD EPYC).", "r²SCAN single point with independent-particle optics (20 atoms, 63 k-points, 137 bands, k·p interpolation between the k-points): 58 s on 4 vCPUs (AMD EPYC).", "Together these used 2.8 vCPU-hours."]}}